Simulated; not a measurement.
{"formula": "MgHg3Se4", "space_group": "P-43m", "property": "point defect", "of": {"defect": "Se vacancy"}, "method": {"name": "DD-RSH-CAM supercell at one k-point, with the atoms held where r²SCAN+rVV10 left them after a search in PBEsol, and corrected for its size", "program": "VASP 6.6.1, with our DFT code for the band gap and the permittivities, and pydefect 0.10.1 for the correction", "known_error": "Seven anion vacancies' levels were 0.2 eV from measured ones on average."}, "notes": ["Those differ slightly, which adds to the error of any difference between the runs, and can by itself fail a check.", "A shallow level's depth isn't the hybrid's own, since the model takes its mass and permittivity from the study in r²SCAN.", "The remaining notes are on the crystal's structure and ground state.", "The ground state's two gaps alone don't show whether spin–orbit coupling has inverted the bands."], "caution": "Some of these results are doubtful; see the notes after them.", "structure": {"cell": {"a": 6.089}, "sites": [["Mg", "1a", 0, 0, 0], ["Hg", "3c", 0, 0.5, 0.5], ["Se", "4e", 0.2437, 0.2437, 0.2437]], "relaxed_in": "r²SCAN+rVV10", "starting_structure": "a calculated one, made by putting other elements into a structure from the Materials Project or the Crystallography Open Database and relaxing it with the learned potential PET-OMat"}, "values": {"host_band_gap_eV": 1.04, "stable_charges": [2, 1, 0], "further_charges_may_be_stable": true, "transition_levels": [{"charges": "+2/+1", "above_valence_band_eV": 1.02, "below_conduction_band_eV": 0.01, "kind": "shallow donor"}, {"charges": "+1/0", "above_valence_band_eV": 1.04, "below_conduction_band_eV": 0.0, "kind": "shallow donor"}]}, "ground_state": {"method": "r²SCAN+rVV10", "program": "our DFT code", "energy_above_hull_meV_per_atom": 37, "magnetic_order": "none"}, "notes_on_the_results": {"notes": ["Charges from +2 to 0 were calculated, in a supercell of 48 atoms whose images lie 10.5 Å apart. There, at one mean-value k-point, away from Γ, VASP relaxed eight defect structures with PBEsol, and then, with r²SCAN+rVV10, the best at each charge that the defect held. A relaxation stops, often at its first step in the second functional, once it is predicted to gain under 4 meV more in the first or 8 meV in the second, and that gain is counted. One that runs out of steps may have up to 50 meV left. The size correction (after Kumagai and Oba) uses a static permittivity of 18.2, from our DFT code's perturbation theory with r²SCAN. That functional gives this crystal a direct gap of only 0.33 eV, so the permittivity is a rough one, from a coarse k-mesh that avoids the points of high symmetry.", "VASP then ran DD-RSH-CAM on three of the defect's structures and on the perfect cell, with the atoms held. Those are the states that were stable in r²SCAN or might become so, and the hybrid hasn't tested any other charge. The valence-band top is the perfect cell's highest level, moved by r²SCAN's step from its k-point to the true top, and the gap of 1.0 eV is DD-RSH-CAM's by our DFT code. These values leave out spin–orbit coupling, which narrows the ground state's gap by 0.10 eV. DD-RSH-CAM's share of exact exchange falls from 100% at short range to 10% at long range, which is the inverse of the crystal's electronic permittivity, and is half way between at 0.4 Å.", "As the Fermi level rises through the gap, the defect's charge goes from +2 to +1, then 0. (+2/+1) is shallow: no deeper state of its electron was found, and a hydrogen-like model with a calculated band mass of 0.072 free-electron masses binds it by roughly 0.012 eV. (+1/0) is shallow: no deeper state of its electron was found, and a hydrogen-like model with a calculated band mass of 0.072 free-electron masses binds it by under 0.01 eV. No negative state was found to be stable in the gap.", "Counting from the valence-band top, the study from r²SCAN+rVV10's energies, in HSE06's gap of 0.8 eV, has (+2/0) at 0.67 eV. That puts (+2/0) 0.10 eV below HSE06's conduction-band bottom.", "At a charge of +2, its nearest Mg (at first 2.57 Å away) moves about 0.65 Å outwards, and its 3 nearest Hg (at first 2.66 Å away) move about 0.65 Å outwards.", "No run was made at a negative charge, since the search stops where PBEsol shows no level of the defect's own for more electrons, so such a state isn't ruled out.", "With so narrow a gap in r²SCAN the bands are far from parabolic, so the band mass is rough, and so is a shallow level's depth.", "Another form of this crystal is 1 meV per atom lower, so this one may be unstable to a distortion that this supercell can't hold.", "The remaining notes are on the crystal's structure and ground state.", "In r²SCAN+rVV10, a gap as narrow as this crystal's is often half the real one, or less."]}, "run_times": {"this_property": ["Our DFT code, r²SCAN DFPT permittivity and Born charges with their ground state (8 atoms, 256 k-points, further k-points of its own for the field's response): 1.9 min on 4 vCPUs (Intel Xeon 6975P-C).", "Our DFT code, RPA@r²SCAN dielectric matrix at one q-point with its ground state (8 atoms, 4 k-points, 942 empty bands, 150 eV screening cutoff): 18 s on 16 vCPUs (AMD EPYC).", "Our DFT code, DD-RSH-CAM single point (8 atoms, 5×5×5 k-mesh): 56 s on 16 vCPUs (AMD EPYC).", "Our DFT code, DD-RSH-CAM's screened stand-in single point with band energies (8 atoms, 5×5×5 k-mesh, bands at 1 k-point): 71 s on 16 vCPUs (AMD EPYC).", "Our DFT code, r²SCAN single point, 2 runs (8 atoms): 5 s (54 k-points) and 7 s (256 k-points) on 4 vCPUs (AMD EPYC).", "Our DFT code, r²SCAN single point with band energies, 3 runs (8 atoms, 5×5×5 k-mesh): from 6 s (bands at 2 k-points) to 10 s (bands at 36 k-points) on 4 vCPUs (AMD EPYC), summing to 25 s.", "Our DFT code, HSE06 single point with band energies (8 atoms, 5×5×5 k-mesh, bands at 1 k-point): 47 s on 16 vCPUs (AMD EPYC).", "Our DFT code, r²SCAN single point with band energies (8 atoms, 5×5×5 k-mesh, bands at 4 k-points): 7 s on 4 vCPUs (AMD EPYC).", "Our DFT code, r²SCAN DFPT permittivity and Born charges with their ground state (8 atoms, 32 k-points): 3.6 min on 4 vCPUs (AMD EPYC).", "Our DFT code, r²SCAN DFPT Γ-point phonons with their ground state (8 atoms, 32 k-points): 11 min on 4 vCPUs (AMD EPYC).", "pydefect, finite-size charge corrections, 9 runs: 2 to 3 s each on 4 vCPUs (AMD EPYC), summing to 23 s.", "Its runs, timed or not, include those on the perfect crystal, and the semilocal search for the defect's structures."]}}